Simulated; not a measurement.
{"formula": "Gd3Ru2Ge3", "space_group": "Cmcm", "property": "Mössbauer parameters", "of": {"nucleus": "99Ru"}, "method": {"name": "r²SCAN", "program": "dft", "known_error": "In our tests its isomer shifts missed 11 measured ones by 0.06 mm/s on average, of a range of 1.9."}, "notes": ["The parameters are for atoms at rest. Velocities are for the γ ray of 89.4 keV. The coupling is eQVzz, for the excited level's tabulated quadrupole moment Q of +231 mb (Stone, IAEA, INDC(NDS)-0833, 2021).", "The hyperfine field rests on the calculated magnetic order, leaves out its orbital and dipolar parts, which can be as large, and isn't given as a value. In our tests on two oxides, with parallel spins, it was 0.9 and 2.9 times the measured one.", "The isomer shift is against Ru metal, from the density at the nucleus by a straight line that is fitted to the measured shifts of 11 sites. Four of those are complex ions, which we calculated in salts of our own choice. We haven't compared this nucleus's calculated couplings with measured ones.", "Spin–orbit coupling is left out, which can move the gradients at and beside Gd. In our tests it moved some heavy elements' by next to nothing, and Bi's in Bi₂Se₃ by over half.", "The gradients are those of the magnetic state, whose order, uneven filling of the orbitals or slight distortion can give a site a gradient or an asymmetry that the structure's symmetry forbids.", "The remaining notes are on the crystal's structure and ground state.", "r²SCAN can choose the wrong magnetic order in a metal."], "caution": "The crystal's structure or ground state is in some doubt; see the notes after the results.", "values": {"sites": {"Ru": {"isomer_shift_mm_per_s": -0.39, "quadrupole_coupling_mm_per_s": -0.41, "Vzz_1e21_V_per_m2": -5.23, "asymmetry": 0.47, "Vzz_axis": "at 62° to its shortest bond (to Ge)", "contact_hyperfine_field_T": null}}}, "structure": {"cell": {"a": 4.257, "b": 10.973, "c": 14.056}, "sites": [["Gd", "4c", 0, 0.1414, 0.25], ["Gd", "8f", 0, 0.4205, 0.1136], ["Ru", "8f", 0, 0.2848, 0.5811], ["Ge", "4c", 0, 0.8294, 0.25], ["Ge", "8f", 0, 0.1193, 0.0404]], "relaxed_in": "r²SCAN", "starting_structure": "a calculated one from the Open Quantum Materials Database"}, "ground_state": {"method": "r²SCAN", "program": "dft", "energy_above_hull_meV_per_atom": 14, "magnetic_order": "antiferromagnetic", "kind_of_order_is_decided_in_this_method": false}, "notes_on_the_results": {"notes": ["At Ru the calculation gives a contact hyperfine field of size 2.3 T.", "By Löwdin's projections, Ru's d orbitals hold 7.45 electrons, and dxy + dx²−y² − (dxz + dyz)/2 − dz² is −0.12, with z along the axis of Vzz. These counts move charge from anions to cations, so they compare only between sites with like neighbours, and to about 0.03 electron. A positive imbalance makes Vzz more positive, but uneven p orbitals, which aren't counted, often outweigh it.", "The remaining notes are on the crystal's structure and ground state.", "The magnetic order is undecided, since the lowest states are too close to rank with confidence."]}, "run_times": {"this_property": ["r²SCAN single point with electric field gradients (32 atoms, 162 k-points, spin-polarised): 13 min on 16 vCPUs (AMD EPYC).", "r²SCAN single point with electric field gradients (32 atoms, 84 k-points, spin-polarised): 23 min on 32 vCPUs (Intel Xeon).", "r²SCAN single point, with its SCF unconverged (32 atoms, 144 k-points, spin-polarised): 17 min on 16 vCPUs (AMD EPYC).", "r²SCAN single point (32 atoms, 144 k-points, spin-polarised): 21 min on 32 vCPUs (Intel Xeon).", "Together these used 32 vCPU-hours."]}}